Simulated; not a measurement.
{"formula": "CuNi2SeS2", "space_group": "Cmc2_1", "property": "a calculation that gave no result", "of": {"calculation": "magnetocrystalline anisotropy", "settings": {"functional": "r2SCAN", "self-consistent": false}}, "method": {"name": "magnetocrystalline anisotropy, for the crystal as relaxed in r²SCAN", "program": "dft"}, "notes": ["The remaining notes are on the crystal's structure and ground state.", "Without a U, r²SCAN can turn an insulating sulfide or selenide with moments into a metal, as r²SCAN did GaV₄S₈ in our tests, though most such metals had no gap in HSE06 either.", "r²SCAN can give a metal moments that are too large, or that the real one lacks, and can choose the wrong order."], "structure": {"cell": {"a": 10.837, "b": 6.172, "c": 6.313}, "sites": [["Cu", "4a", 0, 0.1812, 0], ["Ni", "8b", 0.1744, 0.3594, 0.4898], ["Se", "4a", 0, 0.1872, 0.6239], ["S", "8b", 0.1739, 0.3206, 0.1388]], "relaxed_in": "r²SCAN", "starting_structure": "a calculated one from the Alexandria database"}, "ground_state": {"method": "r²SCAN", "program": "dft", "energy_above_hull_meV_per_atom": 80, "magnetic_order": "antiferromagnetic"}, "notes_on_the_results": {"notes": ["The anisotropy is not settled, since the spins' response to spin–orbit coupling comes out unstable. An unstable response may be the method's fault, or the calculated collinear order may be no minimum."]}, "run_times": {"this_calculation": ["r²SCAN single point with force-theorem magnetic anisotropy, stopped by an error, 3 runs (12 atoms, 216 k-points, spin-polarised): 2.3 to 3.3 min each on 16 vCPUs, summing to 8.6 min."]}}